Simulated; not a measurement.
{"material": "amorphous Y₃₅Al₂₅Zr₂₃Hf₁₇ oxide", "family": "amorphous high-κ oxides", "design": {"base": "Y", "second": "Zr", "second_percent": 23, "third": "Al", "third_percent": 25, "fourth": "Hf", "fourth_percent": 17, "nitrogen": 0}, "nominal_atomic_percent": {"Al": 9.26, "Hf": 6.3, "O": 62.96, "Y": 12.96, "Zr": 8.52}, "method": "One cell of this glass, which learned potentials quenched from the melt and DFT then relaxed. One cell's values scatter about the glass's. Springs kept the hot anions from pairing. So fast a quench leaves more disorder than a real glass has, and the composition may really crystallise or unmix. VASP then calculated the cells in r²SCAN+rVV10 at one k-point, without spin. A cell counts as relaxed if no force is over 0.15 eV/Å. A learned potential proposes how the ions follow a strain or a field, and directions in which it slides are pinned. That can leave one cell's modulus a fifth too high. The moduli are Voigt's averages, an upper bound. Neighbours are counted within 1.32 times the cation's usual distance to its three nearest anions, and their means are over the cations. The mean bond length averages each kind of bond's median. The formation energy is from the elements' crystals and molecules, whose runs had their own cutoff and k-meshes, with no correction. The electrons' responses are plain r²SCAN's. The spectrum is of independent electrons on a finer mesh, with the empty bands raised by HSE06's shift. Tauc's line is fitted where α is 30,000 to 200,000 per cm, and no gap is given where it ends well below the cells' lowest transitions. The index is at 633 nm, from ε∞ in a finite field, with that spectrum's dispersion.", "check_against_measurements": {"summary": "Against measurements on dense films and bulk glasses of oxides and oxynitrides, this method's mean error, and its root-mean-square error in a change, were: density 1% low and 5% (45 cases); Young's modulus 18% low and 21% (29 cases); index 1% high and 3% (34 cases); dielectric constant κ 3% low and 37% (76 cases); Tauc gap 13% low and 23% (31 cases, and 1 with no value). Over amorphous materials of all sorts, they were 1% high and 2% for 50 bond lengths, and 1% high and 13% for 53 coordination numbers. No formation energy or thermal conductivity was compared.", "properties": {"density": {"bar": "met", "least_change_taken_as_resolved": "12%"}, "Young's modulus": {"bar": "missed, with an error in a change of 21% (23% among films), against a bar of 11% and 64% for predicting no change", "least_change_taken_as_resolved": "26%"}, "refractive index": {"bar": "missed, with an error in a change of 4.1% among films, against a bar of 3.5% and 19% for predicting no change", "least_change_taken_as_resolved": "7%"}, "dielectric constant κ": {"bar": "missed, with an error in a change of 37% (45% among films), against a bar of 15% and 90% for predicting no change", "least_change_taken_as_resolved": "57%"}, "Tauc gap": {"bar": "missed, with an error in a change of 23%, against a bar of 9% and 39% for predicting no change", "least_change_taken_as_resolved": "26%"}, "mean bond length": {"bar": "missed, with an error in a change of 2.7% among films, against a bar of 2% and 22% for predicting no change", "least_change_taken_as_resolved": "4%"}, "mean coordination number": {"bar": "missed, with an error in a change of 13% (15% among films), against a bar of 10% and 69% for predicting no change", "least_change_taken_as_resolved": "17%"}}}, "atoms_in_the_cell": {"Al": 9, "Hf": 6, "O": 63, "Y": 13, "Zr": 9}, "density_g_per_cm3": 5.704, "youngs_modulus_gpa": 126.229, "mean_coordination": 6.054, "mean_bond_length_angstrom": 2.143, "formation_energy_ev_per_atom": -3.65, "bulk_modulus_gpa": 125.953, "shear_modulus_gpa": 47.349, "failures": [], "structure_from_the_learned_potential": {"cubic_cell_side_angstrom": 10.789, "positions_angstrom": {"Al": [[1.002, 1.043, 1.718], [3.853, 4.143, 9.179], [4.691, 4.043, 0.894], [4.585, 0.65, 4.708], [4.665, 6.197, 7.755], [6.143, 9.725, 9.848], [0.626, 9.362, 1.276], [6.255, 2.155, 10.277], [5.836, 8.503, 7.124]], "Hf": [[2.707, 8.925, 3.585], [9.649, 3.203, 6.285], [2.852, 2.726, 3.243], [9.673, 9.017, 9.093], [6.822, 7.433, 0.528], [9.558, 2.291, 9.3]], "O": [[3.63, 0.214, 9.752], [0.864, 9.23, 8.523], [0.845, 2.741, 9.394], [2.153, 10.712, 2.83], [1.589, 10.564, 0.457], [1.454, 5.068, 2.273], [5.668, 3.46, 4.651], [6.365, 0.357, 4.077], [0.685, 5.688, 10.481], [8.484, 6.461, 5.956], [4.059, 4.302, 2.553], [3.6, 2.915, 7.804], [9.249, 9.915, 4.805], [4.611, 2.886, 10.283], [2.652, 0.416, 7.292], [3.139, 4.663, 0.082], [2.963, 1.515, 4.894], [9.918, 4.348, 4.467], [2.391, 2.216, 1.296], [8.91, 1.956, 4.764], [0.774, 2.171, 3.322], [6.199, 0.43, 0.04], [8.211, 1.552, 2.217], [7.78, 4.005, 3.085], [9.706, 7.095, 8.255], [10.117, 6.886, 3.807], [6.386, 7.013, 7.869], [4.18, 7.856, 7.16], [3.066, 5.602, 8.414], [6.112, 2.986, 1.302], [10.115, 8.572, 0.421], [5.55, 5.72, 0.904], [7.767, 9.042, 10.075], [5.335, 1.335, 6.195], [1.064, 6.984, 6.433], [0.775, 4.197, 6.53], [4.237, 8.953, 2.256], [6.271, 6.531, 3.989], [7.224, 8.943, 1.893], [5.486, 4.709, 8.555], [9.592, 4.258, 8.294], [2.715, 4.05, 4.809], [5.249, 8.412, 10.561], [1.231, 9.213, 5.023], [4.504, 1.482, 2.944], [1.523, 8.007, 1.944], [6.709, 9.016, 5.756], [7.658, 4.105, 6.632], [7.934, 2.781, 10.29], [0.39, 1.685, 6.28], [3.207, 6.792, 3.816], [5.787, 9.973, 8.144], [8.88, 1.751, 7.54], [7.853, 6.133, 10.083], [9.855, 4.403, 1.408], [4.784, 5.234, 6.254], [10.593, 2.155, 0.951], [8.929, 9.564, 7.404], [6.15, 2.045, 8.456], [9.846, 0.284, 9.784], [8.175, 6.457, 1.972], [4.073, 9.721, 4.86], [10.483, 10.564, 2.222]], "Y": [[0.765, 5.661, 8.25], [3.875, 0.09, 1.12], [8.513, 10.482, 1.074], [0.183, 0.287, 4.507], [2.308, 8.867, 6.896], [1.076, 5.59, 4.666], [3.117, 6.407, 1.494], [9.876, 8.142, 5.897], [7.7, 4.541, 0.848], [7.833, 0.174, 6.049], [10.39, 6.579, 1.508], [6.058, 8.876, 3.722], [1.443, 0.473, 9.205]], "Zr": [[6.54, 2.241, 3.189], [4.508, 0.873, 8.098], [2.148, 2.63, 6.374], [1.053, 3.865, 0.515], [8.082, 5.832, 7.99], [5.815, 3.427, 6.835], [9.629, 2.885, 2.86], [4.705, 5.333, 4.308], [8.335, 5.817, 4.02]]}}, "structure_relaxed_by_dft": {"cubic_cell_side_angstrom": 10.776, "positions_angstrom": {"Al": [[1.012, 1.048, 1.707], [3.852, 4.137, 9.168], [4.675, 4.04, 0.901], [4.577, 0.646, 4.7], [4.672, 6.19, 7.75], [6.137, 9.717, 9.833], [0.623, 9.356, 1.268], [6.245, 2.148, 10.275], [5.841, 8.491, 7.12]], "Hf": [[2.691, 8.907, 3.588], [9.633, 3.202, 6.274], [2.853, 2.71, 3.243], [9.665, 9.009, 9.08], [6.813, 7.424, 0.525], [9.552, 2.298, 9.299]], "O": [[3.639, 0.206, 9.74], [0.872, 9.219, 8.522], [0.858, 2.758, 9.365], [2.164, 10.708, 2.828], [1.595, 10.551, 0.453], [1.448, 5.08, 2.273], [5.647, 3.445, 4.642], [6.356, 0.347, 4.073], [0.679, 5.702, 10.47], [8.465, 6.446, 5.958], [4.04, 4.299, 2.55], [3.603, 2.909, 7.796], [9.239, 9.903, 4.782], [4.608, 2.895, 10.272], [2.643, 0.427, 7.285], [3.128, 4.665, 0.083], [2.962, 1.509, 4.9], [9.912, 4.336, 4.456], [2.396, 2.222, 1.292], [8.888, 1.951, 4.754], [0.778, 2.173, 3.311], [6.205, 0.425, 0.046], [8.206, 1.555, 2.198], [7.77, 3.997, 3.088], [9.683, 7.093, 8.251], [10.096, 6.873, 3.806], [6.384, 7.012, 7.884], [4.187, 7.839, 7.134], [3.07, 5.594, 8.404], [6.098, 2.981, 1.303], [10.095, 8.576, 0.416], [5.531, 5.72, 0.903], [7.755, 9.021, 10.055], [5.34, 1.326, 6.185], [1.06, 6.985, 6.429], [0.761, 4.201, 6.522], [4.225, 8.894, 2.255], [6.255, 6.512, 3.98], [7.21, 8.937, 1.889], [5.492, 4.703, 8.546], [9.578, 4.256, 8.289], [2.708, 4.041, 4.807], [5.23, 8.417, 10.549], [1.225, 9.199, 5.024], [4.501, 1.461, 2.938], [1.514, 8.007, 1.949], [6.719, 8.989, 5.751], [7.65, 4.086, 6.608], [7.92, 2.781, 10.277], [0.381, 1.686, 6.259], [3.182, 6.786, 3.833], [5.786, 9.96, 8.132], [8.876, 1.752, 7.54], [7.85, 6.12, 10.077], [9.846, 4.399, 1.404], [4.788, 5.224, 6.253], [10.589, 2.156, 0.931], [8.925, 9.575, 7.392], [6.14, 2.034, 8.452], [9.838, 0.29, 9.766], [8.153, 6.458, 1.969], [4.061, 9.706, 4.86], [10.483, 10.563, 2.215]], "Y": [[0.764, 5.664, 8.246], [3.881, 0.053, 1.118], [8.505, 10.467, 1.066], [0.192, 0.286, 4.501], [2.313, 8.847, 6.894], [1.078, 5.591, 4.648], [3.128, 6.427, 1.488], [9.856, 8.136, 5.888], [7.684, 4.537, 0.849], [7.822, 0.181, 6.04], [10.372, 6.576, 1.508], [6.053, 8.85, 3.724], [1.447, 0.48, 9.19]], "Zr": [[6.539, 2.226, 3.187], [4.506, 0.866, 8.08], [2.136, 2.636, 6.378], [1.061, 3.877, 0.519], [8.071, 5.812, 7.985], [5.803, 3.412, 6.821], [9.617, 2.876, 2.855], [4.684, 5.317, 4.309], [8.316, 5.802, 4.022]]}}, "run_times": ["melt and quench on the learned potential PET-MAD-S 1.6 (with VASP's single points, to correct its pressure), 6 runs (97 to 100 atoms): 4,415 to 8,133 s each on 4 vCPUs (AMD EPYC).", "r²SCAN+rVV10 relaxation in VASP, 6 runs (97 to 100 atoms): 164 to 523 s each on 16 vCPUs (AMD EPYC, Intel Xeon).", "r²SCAN response to a field in VASP, 4 runs (97 to 100 atoms): 759 to 1,143 s each on 16 vCPUs (AMD EPYC, Intel Xeon).", "r²SCAN+rVV10 force constants in VASP, 4 runs (97 to 100 atoms): 257 to 779 s each on 16 vCPUs (AMD EPYC, Intel Xeon).", "r²SCAN+rVV10 elastic constants in VASP, 6 runs (97 to 100 atoms): 612 to 1,409 s each on 16 vCPUs (AMD EPYC, Intel Xeon).", "HSE06 levels in VASP, 4 runs (97 to 100 atoms): 126 to 262 s each on 16 vCPUs (AMD EPYC, Intel Xeon).", "r²SCAN optical spectrum in VASP, 4 runs (97 to 100 atoms): 377 to 859 s each on 16 vCPUs (AMD EPYC, Intel Xeon)."]}